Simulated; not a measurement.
{"formula": "Mg2NiO3", "space_group": "Immm", "property": "magnetic ground state among collinear orders", "method": {"name": "r²SCAN+U (U = 2.4 eV on Ni)", "program": "dft", "known_error": "On oxides and halides with a U in our tests, it told rightly whether a magnet has a net moment or is an antiferromagnet in 158 of 184, missed measured ordered moments by 0.3 μB on average, and gave an order to 10 of 11 that really have none."}, "notes": ["The moments are spins alone, and a site's is that within a sphere whose radius is about 0.4 of its atom's shortest bond.", "A label such as O2 counts that element's sites, in the structure's order.", "In our tests on oxides of divalent Mn or Ni, the gap in r²SCAN with a U was mostly too narrow, by up to 1.8 eV."], "caution": "Some of these results are doubtful; see the notes after them.", "structure": {"cell": {"a": 2.972, "b": 4.201, "c": 8.881}, "sites": [["Mg", "4i", 0, 0, 0.3348], ["Ni", "2a", 0, 0, 0], ["O", "2d", 0.5, 0, 0.5], ["O", "4j", 0.5, 0, 0.1683]], "relaxed_in": "r²SCAN+U (U = 2.4 eV on Ni)", "starting_structure": "a calculated one from the Open Quantum Materials Database"}, "values": {"magnetic_order": "antiferromagnetic", "kind_of_order_is_decided_in_this_method": true, "net_moment_μB_per_formula_unit": 0.0, "site_moments_μB": {"Ni": [1.68, -1.68], "O2": [0.08, -0.08]}, "list_of_orders": [{"order": "the ground state's order (spins opposed in none of the Ni–Ni pairs at 2.97 Å, all at 4.20 Å and 2/3 at 5.14 Å)", "energy_meV_per_magnetic_atom": -47}, {"order": "spins opposed in half of the Ni–Ni pairs at 2.97 Å, all at 4.20 Å and half at 5.14 Å", "energy_meV_per_magnetic_atom": -45}, {"order": "spins opposed in all of the Ni–Ni pairs at 2.97 Å, all at 4.20 Å and 1/3 at 5.14 Å", "energy_meV_per_magnetic_atom": -42}, {"order": "parallel spins", "energy_meV_per_magnetic_atom": 0}]}, "ground_state": {"method": "r²SCAN+U", "program": "dft", "energy_above_hull_meV_per_atom": 3}, "notes_on_the_results": {"notes": ["By their coarse meshes of k-points, the list's energies can be several meV off.", "Spins are parallel out to 2.97 Å, and opposed in all of the Ni–Ni pairs at 4.20 Å and in 2/3 at 5.14 Å. The spins form alternating (011) layers, 3.8 Å apart. The pairs that O bridges at over 140° are Ni–O–Ni at 4.20 Å (180°), all opposed.", "This is the lowest state found from eight collinear starts. The list's distances and energies, per Ni, are from rougher runs with fewer k-points, on the structure relaxed from parallel spins. With the full k-points, and relaxed only where that promised a gain, this state lies 47 meV per Ni below parallel spins. The list leaves out further states, from +0.4 up."]}}